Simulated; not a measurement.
{"what": "Modifying a surface, as before an etch: O replaced by 2 Cl, on bare rutile TiO₂(110)", "coverage": "9 exchanges in the cell, which is 7.8 per nm², or 3/2 for each (1×1) cell of the unreconstructed face", "series": "The coverage changes, through 1, 2, 3, 4, 6 and 9 in the cell.", "method": "Plane-wave PAW DFT in our DFT code, with a smooth cutoff centred on 570 eV, a Γ-centred 2×2 mesh, a dipole correction, and Gaussian smearing of 0.02 eV, extrapolated to zero. Slabs and gases were relaxed in r²SCAN+rVV10. RPBE, rev-vdW-DF2 and HSE06 are single points on the r²SCAN+rVV10 structures and lattice, and of those only rev-vdW-DF2 has dispersion. The cell keeps the untreated lattice, so a modified layer can be strained. Energies have no zero-point, thermal or spin–orbit terms, and none is a barrier. Each slab's energy had a search for lower electronic states, spin-polarised ones included (a lighter one in HSE06). Each gas is the lowest of a few shapes, in each functional's own lowest spin, which needn't be the measured ground state.", "starting_surface": "Ti₃₆H₁₂O₇₈, over 114.8 Å². The slab was cut from the bulk crystal, with 3 trilayers, of which the lowest is held. Its back has split water, which stands in for the crystal below. Binding on this face swings with the number of layers. On the bare slab, split water is bound about 0.1 eV (8%) more strongly than the mean for six and seven layers, and NH₃ within 2% of it. The slab's highest filled level lies in its lower half, about 0.3 eV inside the upper half's gap.", "search": "Basin hopping with short anneals, on the learned potentials PET-MAD-XS and PET-MAD-S (1.6), which have no spin, tried 24,028 structures, with the added atoms on the surface, in its bonds and beneath it. From the lowest, 200 more were tried on another learned potential. The lowest structures with other added elements were also tried here, first on a learned potential. The surface's own atoms could move, but none was added or lost beyond the exchange, which fixes only the net composition. A structure didn't count if a molecule had come off, if two like added atoms had bonded, if one lay among the held atoms, or if it stood over 6 Å above the starting top. DFT calculated 20 of them and relaxed 15, with PET-MAD-S choosing the optimiser's steps. The lowest in this cell needn't be the real surface's form, nor one that it can reach.", "known_errors": "This surface's values haven't been checked against measurements. On elemental metals, r²SCAN+rVV10 overbound 14 measured adatoms by a mean 12% of their bonds (0.41 eV), and RPBE erred by 5%. Against nine measured enthalpies of reactions among main-group gases, the bare electronic energies were off by a mean 2% (0.16 eV) in r²SCAN+rVV10, 8% in RPBE, 5% in rev-vdW-DF2 and 2% in HSE06. Against four of tungsten's fluorides, which also lack spin–orbit coupling, r²SCAN+rVV10 overbound by a mean 7% (0.9 eV). Removal energies haven't been checked against measurements, and aren't etch rates. They can jump by several eV between coverages, with how well the hole heals. Of about 1,600 whose remaining atoms another calculation also reached, a fifth were over 10% lower with the rest in its lowest known form. RPBE's removal energies can be far below the others'. In one test each on Si, TiN and HfO₂, relaxing the slabs in RPBE at its own volume raised them by 1, 5 and 19% (up to 0.65 eV), which closed under a fifth of that difference. A second search, twice as hard and from another seed, ended over 0.05 eV a cell above or below the first in 3 of 78 plain overlayers, and in 33 of 76 rebuilt layers. Those 33 differed by a median 3% of the mean reaction energy (0.04 eV), and four by over 10%. On the same structures and one k-point, VASP differed from our DFT code by a mean 0.7% in both 173 reaction energies (0.01 eV) and 100 removal energies (0.03 eV). Lower structures can still have been missed. A rebuilt layer's shift of levels depends on the structure that its search ended in, which all the methods share. In 76 such layers a second search moved it by a mean 22% (0.24 eV) in r²SCAN+rVV10, and by up to 2 eV, with a change of sign. It moved 78 plain overlayers' shifts by a mean 4%, and seven of those by 0.05 to 0.5 eV.", "lowest_structure_in_r²SCAN+rVV10": "Back bonds broken in the cell, besides those of the atoms that were exchanged: 5. Added atoms that lie beneath a neighbour: 3. Atoms other than H, N, O, S and halogens that lie over 1.2 Å from the starting places that they best match: 3 Ti (up to 4.7 Å; 2 lifted by over 1.5 Å, and at most 3.8).", "reaction_energies_eV (negative is downhill)": [{"reaction": "O(surface) + 2 HCl(g) → 2 Cl(surface) + H₂O(g)", "mean_from_the_starting_surface": {"r²SCAN+rVV10": -0.25, "RPBE": 0.26, "rev-vdW-DF2": -0.22, "HSE06": 0.02}, "methods_on_its_sign": "they disagree, though the two with dispersion agree", "mean_from_6_to_9_in_the_cell": {"r²SCAN+rVV10": 0.54, "RPBE": 0.9, "rev-vdW-DF2": 0.48, "HSE06": 0.78}}, {"reaction": "O(surface) + Cl₂(g) → 2 Cl(surface) + 1/2 O₂(g)", "mean_from_the_starting_surface": {"r²SCAN+rVV10": 0.31, "RPBE": 0.8, "rev-vdW-DF2": 0.49, "HSE06": 0.68}, "methods_on_its_sign": "they agree"}], "taking_off_an_atom": {"about": "The energy to take one atom of the surface into the gas, alone or with ligands from within 5 Å. PET-MAD-S ranked up to 12 unlike atoms that have enough within that reach, mostly with only their own and the nearest others, and DFT relaxed what the easiest of those left behind. That had no further search, so each value is an upper bound on its reaction's energy in this cell. A lone atom was taken from a modified site. Bonds and moves are net changes, since a like atom can drop into the hole. Only these products were tried.", "from_this_surface": [{"leaves_as": "TiCl₄(g)", "its_unpaired_electrons_in_r²SCAN+rVV10": 0, "energy_eV": {"r²SCAN+rVV10": 0.27, "RPBE": -1.64, "rev-vdW-DF2": 0.1, "HSE06": -0.71}, "methods_on_the_sign": "they disagree, though the two with dispersion agree", "bonds_cut": {"Ti–Cl": 2}, "its_ligands": "It had 4 of its 4 ligands already.", "atoms_tried": 6, "largest_move_of_the_rest_Å": 0.46}]}, "the_modified_layer": {"about": "All in r²SCAN+rVV10, as means over each group. For the surface's own atoms, two numbers are the values before and after the modification. Bonds are judged by distance. A back bond joins two of the starting surface's atoms, other than H and terminal groups, and counts as broken once it's 25% longer or another atom has gone into it. ICOHP (more negative for a stronger covalent bond, and not a bond energy) and the bond order ICOBI come from our DFT code's own, still provisional projection, and compare only between bonds of the same elements. Bader's charges are left out where their basins are in doubt. Löwdin's depend on the projection, and show only trends.", "added_atoms": [{"atoms": "9 Cl, bonded to 1 Ti", "height_over_those_Å": 1.33, "Bader_charge_e": -0.48, "Löwdin_charge_e": -0.23, "Cl–Ti": {"length_Å": 2.2, "range_Å": [2.16, 2.23], "ICOHP_eV": -4.85, "ICOBI": 1.09}}, {"atoms": "5 Cl, bonded to 2 Ti", "height_over_those_Å": 1.04, "Bader_charge_e": -0.58, "Löwdin_charge_e": -0.25, "Cl–Ti": {"length_Å": 2.403, "range_Å": [2.33, 2.51], "ICOHP_eV": -2.91, "ICOBI": 0.5}}, {"atoms": "3 Cl, bonded to 2 Ti, with at least one of those over 0.6 Å above it", "height_over_those_Å": 0.48, "Bader_charge_e": -0.62, "Löwdin_charge_e": -0.34, "Cl–Ti": {"length_Å": 2.495, "range_Å": [2.44, 2.57], "ICOHP_eV": -2.51, "ICOBI": 0.45}}, {"atoms": "1 Cl, bonded to 3 Ti", "height_over_those_Å": 1.49, "Bader_charge_e": -0.59, "Löwdin_charge_e": -0.22, "Cl–Ti": {"length_Å": 2.514, "ICOHP_eV": -2.11, "ICOBI": 0.35}}], "lowest_and_highest_added_atom_over_the_starting_top_Å": [-2.31, 4.08], "mean_distance_to_the_nearest_like_added_atom_Å": {"Cl": 3.1}, "the_surface's_atoms": [{"atoms": "5 Ti, bonded to 1 Cl of the added atoms", "rise_Å": -0.01, "Bader_charge_e": [2.34, 2.28], "change_of_Löwdin_charge_e": -0.1, "back_bonds_an_atom": {"before": 5.4, "kept": 4.6, "lost_in_the_exchange": 0.8}, "kept_back_bonds": {"to": "O", "length_Å": [1.95, 1.938], "ICOHP_eV": [-4.34, -4.57], "ICOBI": [0.652, 0.692]}}, {"atoms": "5 Ti, bonded to 2 Cl of the added atoms", "rise_Å": -0.07, "Bader_charge_e": [2.33, 2.26], "change_of_Löwdin_charge_e": -0.13, "back_bonds_an_atom": {"before": 5.6, "kept": 3.8, "broken": 0.2, "lost_in_the_exchange": 1.6}, "kept_back_bonds": {"to": "O", "length_Å": [2.008, 1.91], "ICOHP_eV": [-3.72, -4.81], "ICOBI": [0.534, 0.731]}}, {"atoms": "1 Ti, bonded to 4 Cl of the added atoms", "rise_Å": 1.43, "Bader_charge_e": [2.33, 2.16], "change_of_Löwdin_charge_e": -0.26, "back_bonds_an_atom": {"before": 5.0, "kept": 2.0, "broken": 1.0, "lost_in_the_exchange": 2.0}, "kept_back_bonds": {"to": "O", "length_Å": [1.942, 1.933], "ICOHP_eV": [-4.32, -4.32], "ICOBI": [0.657, 0.682]}}, {"atoms": "1 lifted Ti, bonded to 4 Cl of the added atoms", "rise_Å": 3.08, "Bader_charge_e": [2.34, 2.11], "change_of_Löwdin_charge_e": -0.28, "back_bonds_an_atom": {"before": 6.0, "kept": 1.0, "broken": 2.0, "lost_in_the_exchange": 3.0}, "kept_back_bonds": {"to": "O", "length_Å": [1.816, 1.972], "ICOHP_eV": [-6.08, -3.88], "ICOBI": [0.994, 0.573]}}, {"atoms": "1 lifted Ti, bonded to 5 Cl of the added atoms", "rise_Å": 3.84, "Bader_charge_e": [2.34, 2.04], "change_of_Löwdin_charge_e": -0.36, "back_bonds_an_atom": {"before": 6.0, "kept": 0.0, "broken": 1.0, "lost_in_the_exchange": 5.0}}], "broken_back_bonds_in_the_cell": 5}, "levels_eV": {"about": "The edges are the highest filled and lowest empty levels on the mesh, from the vacuum over the top face. The whole slab's are often states of its untreated back, so the upper half's take only levels with a third or more of their weight above about the starting slab's middle, and can jump by 1 eV or more as a level crosses that share. They are a thin slab's, which may be surface states, and aren't the bulk's ionisation energy or electron affinity.", "edges": {"r²SCAN+rVV10": {"before": {"whole_slab": [-7.53, -5.29], "upper_half": [-7.93, -5.29]}, "after": {"whole_slab": [-8.1, -6.57], "upper_half": [-8.1, -6.34]}}, "HSE06": {"before": {"whole_slab": [-8.27, -4.87], "upper_half": [-8.65, -4.87]}, "after": {"whole_slab": [-8.69, -6.2], "upper_half": [-8.69, -5.95]}}}, "rise_of_the_vacuum_level_over_the_held_atoms'_potential": {"r²SCAN+rVV10": 1.34, "RPBE": 1.39, "rev-vdW-DF2": 1.2, "HSE06": 1.38}}, "other_structures": {"others_that_r²SCAN+rVV10_relaxed_to_within_0.01_to_0.2_eV_a_cell": 3, "some_with_other_sites_or_bonds (which needn't be the next lowest)": [{"r²SCAN+rVV10_energy_above_this_one_eV_a_cell": 1.21, "added_atoms": "7 Cl bonded to 2 Ti, with at least one of those over 0.6 Å above it; 6 Cl bonded to 1 Ti; 3 Cl bonded to 3 Ti, with at least one of those over 0.6 Å above it; 2 Cl bonded to 2 Ti. Broken bonds of the surface's own: 20. New ones: 5."}]}, "structure": {"about": "Relaxed in r²SCAN+rVV10, in Cartesian Å, and without its 60 deepest atoms.", "cell": [[10.972, 0.0, 0.0], [3.312, 10.46, 0.0], [0.0, 0.0, 30.0]], "added": ["Cl 3.55 8.98 16.16", "Cl 10.90 6.65 15.91", "Cl 6.80 8.23 15.75", "Cl 2.73 0.95 15.44", "Cl 11.26 3.49 15.09", "Cl 5.54 3.29 14.23", "Cl 2.53 5.98 13.96", "Cl 11.77 8.88 13.33", "Cl 0.39 0.22 13.29", "Cl 9.35 6.57 13.22", "Cl 5.29 7.90 13.00", "Cl 6.68 0.95 12.61", "Cl 9.20 2.64 12.61", "Cl 7.67 9.62 12.60", "Cl 2.87 3.13 12.44", "Cl 5.14 5.26 11.70", "Cl 3.09 8.32 11.02", "Cl 2.90 5.69 9.77"], "others": ["Ti 5.21 9.47 14.86", "Ti 11.37 5.44 14.10", "O 11.32 4.62 12.31", "Ti 5.27 2.92 12.07", "Ti 11.77 8.71 11.13", "O 6.82 3.29 11.00", "Ti 10.63 3.74 11.00", "O 11.38 6.94 10.95", "O 7.53 7.03 10.92", "O 9.11 0.17 10.90", "O 4.47 1.60 10.89", "O 0.64 1.97 10.88", "O 9.89 8.87 10.86", "O 5.33 10.31 10.84", "Ti 6.32 8.49 10.80", "Ti 9.61 6.91 10.76", "Ti 10.98 0.21 10.75", "O 9.09 5.02 10.75", "Ti 8.06 1.78 10.66", "Ti 2.53 1.57 10.65", "Ti 8.79 10.39 10.63", "Ti 7.27 5.15 10.59", "O 7.56 9.52 9.62", "O 6.76 0.86 9.61", "O 9.14 2.60 9.55", "O 5.41 7.82 9.49", "O 11.41 4.28 9.44", "O 0.03 0.04 8.90", "O 11.91 8.74 8.89", "O 9.53 6.95 8.86", "O 2.44 1.78 8.86", "O 7.11 5.23 8.83", "O 4.77 3.50 8.73", "Ti 11.47 4.34 7.66", "Ti 10.80 7.82 7.65", "Ti 13.07 9.54 7.63", "O 3.32 7.97 7.63", "Ti 5.23 7.79 7.60", "O 4.77 0.99 7.60", "O 9.56 9.43 7.59", "Ti 2.87 6.06 7.58", "O 7.15 2.74 7.57", "Ti 3.63 2.67 7.57", "O 5.70 9.74 7.57", "O 8.63 0.70 7.56", "O 11.91 6.25 7.55", "Ti 5.91 4.28 7.54", "O 9.48 4.48 7.53", "Ti 9.10 2.63 7.53", "Ti 6.70 0.84 7.51", "O 7.22 7.70 7.51", "Ti 7.60 9.57 7.50", "O 11.00 2.42 7.50", "O 4.83 5.95 7.47", "Ti 1.20 0.85 7.42", "O 2.41 4.15 7.41", "Ti 8.37 6.11 7.40"]}, "run_times": ["r²SCAN+rVV10 relaxation of the starting surface in our DFT code, with other functionals' single points (126 atoms): 2,396 s on 16 vCPUs (Intel Xeon).", "r²SCAN+rVV10 relaxations of a gas in our DFT code, with other functionals' single points, 5 runs (2 to 5 atoms): 93 to 800 s each on 8 vCPUs (AMD EPYC).", "relaxations with the treatment undone, on the learned potential PET-MAD-S (1.6): 161 s on 16 vCPUs (AMD EPYC).", "HSE06 single points in our DFT code, from r²SCAN+rVV10's states, 2 runs (126 to 130 atoms): 1,237 to 4,026 s each on 32 vCPUs (AMD EPYC 9755, Intel Xeon).", "basin hopping on the learned potentials PET-MAD-XS and PET-MAD-S (1.6), 2 runs (135 atoms): 3,517 to 4,212 s each on 16 vCPUs (AMD EPYC, Intel Xeon).", "random changes to structures, with no calculation: 9 s on 4 vCPUs (AMD EPYC).", "relaxations with a learned potential, and not DFT, 2 runs (135 atoms): 3 to 28 s each on one shared H100.", "r²SCAN+rVV10 relaxations of a coverage's candidates in our DFT code, with other functionals' single points (135 atoms): 3,915 s on 16 vCPUs (AMD EPYC).", "r²SCAN+rVV10 relaxations of the surfaces that products leave behind, in our DFT code, with other functionals' single points (130 atoms): 778 s on 16 vCPUs (AMD EPYC)."]}